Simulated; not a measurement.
{"material": "amorphous Ge₄₉Sb₉S₂₁Te₂₁", "family": "selector and phase-change alloys", "design": {"base": "Ge", "second": "Sb", "second_percent": 9, "third": "S", "third_percent": 21, "fourth": "Te", "fourth_percent": 21}, "nominal_atomic_percent": {"Ge": 49.0, "S": 21.0, "Sb": 9.0, "Te": 21.0}, "method": "One cell of this glass, which learned potentials quenched from the melt and DFT then relaxed. One cell's values scatter about the glass's. The melts were cooled under a load, which was chosen to bring six trial glasses near their measured densities. So fast a quench leaves more disorder than a real glass has, and the composition may really crystallise or unmix. VASP then calculated the cells in r²SCAN+rVV10 at one k-point, without spin. A cell counts as relaxed if no force is over 0.15 eV/Å. A learned potential proposes how the ions follow a strain or a field, and directions in which it slides are pinned. That can leave one cell's modulus a fifth too high. The moduli are Voigt's averages, an upper bound. Neighbours are counted within 0.4 Å of the sum of their covalent radii but not across four-membered rings, and their means are over the atoms. The mean bond length averages each kind of bond's median. The formation energy is from the elements' crystals and molecules, whose runs had their own cutoff and k-meshes, with no correction. The electrons' responses are plain r²SCAN's. The spectrum is of independent electrons on a finer mesh, with the empty bands raised by HSE06's shift. Tauc's line is fitted where α is 100,000 to 400,000 per cm. The index is at 1550 nm, from that spectrum alone. The index leaves out the defects' absorption, below the Tauc gap or under 0.25 eV in r²SCAN. A nearly gapless cell's index can be a fifth from the others'.", "check_against_measurements": {"summary": "Against measurements on chalcogenide films and glasses, this method's mean error, and its root-mean-square error in a change, were: density 3% low and 4% (32 cases, and 1 with no value); Young's modulus 14% low and 20% (32 cases); index 7% high and 11% (18 cases); dielectric constant κ 4% high and 24% (8 cases, and 2 with no value); Tauc gap 22% low and 29% (27 cases). Over amorphous materials of all sorts, they were 1% high and 2% for 50 bond lengths, and 1% high and 13% for 53 coordination numbers. Between like materials the Tauc gap did no better than predicting no change. There were too few cases to judge dielectric constant κ. No formation energy or thermal conductivity was compared.", "properties": {"density": {"bar": "met", "least_change_taken_as_resolved": "10%"}, "Young's modulus": {"bar": "missed, with an error in a change of 20%, against a bar of 13% and 44% for predicting no change", "least_change_taken_as_resolved": "22%"}, "refractive index": {"bar": "missed, with an error in a change of 11%, against a bar of 3.5% and 22% for predicting no change", "least_change_taken_as_resolved": "13%"}, "mean bond length": {"bar": "missed, with an error in a change of 2.7% among films, against a bar of 2% and 22% for predicting no change", "least_change_taken_as_resolved": "4%"}, "mean coordination number": {"bar": "missed, with an error in a change of 13% (15% among films), against a bar of 10% and 69% for predicting no change", "least_change_taken_as_resolved": "17%"}}, "failed": {"Tauc gap, between like materials": "an error in a change of 29%, against a bar of 9% and 24% for predicting no change"}}, "atoms_in_the_cell": {"Ge": 48, "S": 21, "Sb": 8, "Te": 21}, "density_g_per_cm3": 4.938, "youngs_modulus_gpa": 32.499, "mean_coordination": 3.143, "mean_bond_length_angstrom": 2.555, "formation_energy_ev_per_atom": -0.017, "refractive_index": 4.171, "tauc_gap_ev": 0.528, "bulk_modulus_gpa": 26.298, "shear_modulus_gpa": 12.557, "hse06_gap_between_levels_at_gamma_ev": 0.61, "failures": ["It gave no response to a field. The electrons didn't reach self-consistency."], "structure_from_the_learned_potential": {"cubic_cell_side_angstrom": 13.858, "positions_angstrom": {"Ge": [[0.471, 10.317, 2.916], [10.061, 4.803, 7.596], [4.346, 6.065, 10.591], [13.091, 4.135, 10.606], [3.146, 9.069, 7.645], [1.593, 0.6, 9.612], [5.791, 0.771, 12.33], [5.697, 2.714, 5.775], [0.625, 12.815, 2.83], [12.978, 9.37, 12.555], [6.036, 0.786, 0.891], [4.212, 0.511, 2.537], [7.938, 1.477, 9.132], [8.948, 11.142, 1.487], [1.174, 8.127, 13.212], [3.322, 2.517, 9.288], [13.598, 1.468, 7.978], [12.161, 1.014, 0.436], [13.711, 9.656, 10.16], [10.815, 11.98, 12.038], [12.024, 5.248, 5.285], [7.094, 4.77, 5.317], [3.829, 2.452, 4.053], [6.878, 4.331, 2.885], [9.4, 9.432, 10.05], [1.479, 4.96, 7.624], [12.22, 13.708, 2.656], [2.371, 13.467, 1.203], [13.518, 4.83, 1.907], [10.248, 2.654, 8.988], [6.417, 8.677, 5.849], [5.421, 8.897, 2.148], [0.098, 1.213, 5.488], [8.02, 6.042, 11.035], [6.94, 7.383, 7.987], [6.986, 0.568, 5.085], [1.386, 2.912, 4.196], [9.55, 6.917, 5.306], [11.489, 7.56, 8.078], [8.587, 9.127, 4.671], [1.409, 11.672, 9.944], [2.565, 7.86, 11.114], [7.688, 2.331, 1.722], [6.757, 12.398, 1.488], [11.012, 11.508, 2.856], [2.432, 1.359, 13.19], [5.599, 2.086, 8.244], [10.905, 8.308, 13.671]], "S": [[5.605, 11.057, 0.011], [7.897, 5.361, 8.685], [0.923, 9.576, 5.021], [3.72, 0.092, 11.749], [1.765, 11.495, 7.672], [9.362, 8.574, 7.868], [11.456, 0.782, 8.358], [1.418, 13.284, 4.926], [0.881, 7.713, 9.589], [2.606, 2.985, 7.162], [8.07, 9.176, 2.434], [11.803, 7.596, 5.731], [12.215, 9.637, 2.435], [4.991, 10.204, 6.6], [0.831, 2.771, 2.007], [12.29, 9.943, 8.418], [9.507, 10.268, 13.278], [2.628, 4.373, 10.526], [13.24, 3.723, 8.15], [11.922, 0.819, 4.678], [11.005, 3.188, 11.038]], "Sb": [[8.882, 3.621, 13.561], [6.42, 11.904, 8.774], [13.579, 11.224, 6.397], [3.121, 11.306, 13.642], [2.426, 9.06, 1.535], [8.043, 6.044, 1.196], [7.681, 13.372, 10.941], [3.45, 3.976, 13.145]], "Te": [[5.583, 7.119, 0.12], [0.985, 5.434, 4.871], [9.174, 3.105, 5.742], [10.653, 6.14, 3.034], [8.882, 0.579, 3.241], [9.797, 0.089, 13.55], [11.245, 3.323, 1.384], [5.073, 7.159, 4.298], [10.534, 7.162, 11.175], [0.21, 1.58, 11.704], [0.478, 5.599, 13.282], [8.367, 13.47, 7.261], [6.802, 8.461, 10.426], [4.296, 4.35, 2.282], [6.005, 3.338, 11.924], [4.454, 13.605, 7.727], [10.019, 11.216, 5.242], [5.431, 12.369, 3.874], [13.318, 11.858, 13.269], [3.671, 10.19, 10.24], [4.352, 6.415, 7.942]]}}, "structure_relaxed_by_dft": {"cubic_cell_side_angstrom": 13.799, "positions_angstrom": {"Ge": [[0.474, 10.202, 3.001], [9.89, 4.609, 7.893], [4.413, 6.285, 10.552], [13.167, 4.162, 10.578], [3.097, 9.212, 7.629], [1.701, 0.669, 9.662], [5.75, 0.797, 12.363], [5.959, 2.78, 5.81], [0.652, 12.665, 2.905], [12.873, 9.384, 12.408], [5.997, 0.81, 0.969], [4.177, 0.467, 2.609], [7.95, 1.302, 9.234], [8.913, 11.145, 1.411], [1.114, 8.086, 13.106], [3.434, 2.655, 9.416], [13.612, 1.447, 7.998], [12.258, 0.907, 0.507], [13.555, 9.744, 10.014], [10.735, 11.99, 11.884], [11.701, 4.69, 4.352], [7.331, 5.078, 5.175], [3.969, 2.387, 4.21], [6.952, 4.507, 2.744], [9.627, 9.219, 9.878], [1.47, 5.083, 7.712], [12.212, 13.592, 2.738], [2.337, 13.383, 1.241], [13.463, 4.753, 2.103], [10.212, 2.495, 9.181], [6.342, 8.742, 5.892], [5.189, 8.788, 2.127], [0.202, 1.179, 5.533], [7.882, 6.088, 11.114], [7.007, 7.359, 7.968], [6.909, 0.435, 5.116], [1.521, 2.968, 4.409], [9.205, 6.856, 4.661], [11.331, 6.774, 7.865], [8.387, 9.186, 4.557], [1.337, 11.744, 9.884], [2.522, 7.925, 11.011], [7.646, 2.362, 1.786], [6.723, 12.341, 1.441], [10.974, 11.418, 2.787], [2.44, 1.424, 13.259], [5.731, 2.264, 8.339], [10.83, 8.353, 13.515]], "S": [[5.607, 11.016, 13.735], [7.74, 5.174, 8.746], [0.737, 9.397, 5.108], [3.691, 0.135, 11.778], [1.728, 11.579, 7.633], [9.405, 8.161, 7.764], [11.477, 0.737, 8.416], [1.563, 13.245, 4.902], [0.85, 7.822, 9.475], [2.734, 3.197, 7.3], [7.922, 9.2, 2.335], [11.372, 6.838, 5.461], [12.198, 9.55, 2.344], [4.898, 10.328, 6.498], [0.916, 2.776, 2.222], [12.164, 10.092, 8.271], [9.408, 10.283, 13.1], [2.714, 4.554, 10.629], [13.198, 3.692, 8.133], [11.927, 0.762, 4.77], [11.09, 3.156, 11.116]], "Sb": [[8.909, 3.388, 13.473], [6.229, 11.893, 8.711], [13.429, 11.212, 6.383], [3.116, 11.241, 13.605], [2.362, 8.97, 1.515], [7.888, 6.014, 0.667], [7.534, 13.167, 11.012], [3.466, 4.113, 13.249]], "Te": [[4.956, 7.006, 13.799], [1.043, 5.465, 5.023], [9.486, 3.339, 5.605], [10.306, 6.289, 2.368], [8.849, 0.573, 3.3], [9.821, 0.096, 13.542], [11.248, 3.194, 1.45], [5.025, 7.128, 4.336], [10.533, 6.919, 11.121], [0.239, 1.607, 11.679], [0.517, 5.507, 13.369], [8.414, 13.305, 7.288], [6.903, 8.6, 10.362], [4.31, 4.371, 2.465], [6.06, 3.362, 11.955], [4.458, 0.003, 7.61], [10.044, 11.058, 5.194], [5.365, 12.154, 3.772], [13.261, 11.845, 13.16], [3.627, 10.321, 10.239], [4.341, 6.595, 7.893]]}}, "run_times": ["melt and quench on a learned NEP in LAMMPS, and an anneal on PET-MAD-S 1.6, 6 runs (98 to 102 atoms): 1,014 to 1,264 s each on 4 vCPUs (AMD EPYC).", "r²SCAN+rVV10 relaxation in VASP, 6 runs (98 to 102 atoms): 616 to 1,089 s each on 16 vCPUs (AMD EPYC, Intel Xeon).", "r²SCAN response to a field in VASP, with no result, 2 runs: 108 to 9,243 s each on 16 vCPUs (AMD EPYC).", "r²SCAN+rVV10 elastic constants in VASP, 6 runs (98 to 102 atoms): 888 to 1,740 s each on 16 vCPUs (AMD EPYC, Intel Xeon).", "HSE06 levels in VASP, 4 runs (98 to 102 atoms): 202 to 284 s each on 16 vCPUs (AMD EPYC, Intel Xeon).", "r²SCAN optical spectrum in VASP, 4 runs (98 to 102 atoms): 436 to 975 s each on 16 vCPUs (AMD EPYC, Intel Xeon).", "r²SCAN response to a field in VASP, 2 runs (102 atoms): 1,873 to 2,189 s each on 16 vCPUs (AMD EPYC, Intel Xeon).", "r²SCAN+rVV10 force constants in VASP, 2 runs (102 atoms): 526 to 596 s each on 16 vCPUs (AMD EPYC, Intel Xeon)."]}